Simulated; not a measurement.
{"formula": "Ta2PdS5", "space_group": "Cmcm", "property": "relaxed structure and formation energy", "method": {"name": "r²SCAN+rVV10", "program": "dft", "known_error": "On layered crystals in our tests, it missed measured formation enthalpies by 0.08 eV per atom and volumes by 1.9% on average. Its competing phases and elements may have used any of our builds. Put on one zero, their energies agreed within 0.13 meV per atom in nine of ten, but about one magnetic run in fifty ended in another state."}, "notes": ["A learned potential took the relaxation's first steps, and DFT finished it. No distortion of lower symmetry was looked for, except any that an order of spins or orbitals brings, so the crystal may be unstable against one.", "The values with spin–orbit coupling rest on a further run, with no atom moved. All the others leave it out.", "The hull is built from a list of measured and predicted phases of these elements, in the same method. Most of those were relaxed by a learned potential and then loosely by DFT, which in a few left the potential's cell as it was.", "In our tests the cohesive energies of 22 transition metals missed by 0.4 eV per atom on average, and a compound carries its elements' errors in proportion.", "A label such as S1 counts that element's sites, in the structure's order.", "Its two gaps alone don't show whether spin–orbit coupling has inverted the bands."], "caution": "Some of these results are doubtful; see the notes after them.", "structure": {"cell": {"a": 3.464, "b": 12.511, "c": 15.234}, "sites": [["Pd", "4c", 0, 0.1662, 0.25], ["Ta", "8f", 0, 0.2931, 0.6072], ["S", "4c", 0, 0.8013, 0.25], ["S", "8f", 0, 0.0693, 0.1152], ["S", "8f", 0, 0.3368, 0.0568]], "relaxed_in": "r²SCAN+rVV10", "before_relaxation": {"source": "a guess, made by putting other elements into another crystal's structure, and relaxing or resizing it with learned potentials", "space_group": "Cmcm", "cell": {"a": 3.445, "b": 13.863, "c": 15.339}, "sites": [["Pd", "4c", 0, 0.1595, 0.25], ["Ta", "8f", 0, 0.2962, 0.605], ["S", "4c", 0, 0.7812, 0.25], ["S", "8f", 0, 0.08, 0.1095], ["S", "8f", 0, 0.3252, 0.06]]}}, "values": {"formation_energy_eV_per_atom": -0.975, "energy_above_hull_meV_per_atom": 60, "cohesive_energy_eV_per_atom": 5.54, "band_gap_eV": 0.0, "states_at_fermi_level_per_eV_per_atom": 0.05, "unenhanced_sommerfeld_coefficient_mJ_per_K2_per_mol_of_atoms": 0.11, "density_g_per_cm3": 6.32, "volume_Å3_per_atom": 20.63, "magnetic_order": "none", "formation_energy_with_spin_orbit_eV_per_atom": -0.97, "band_gap_with_spin_orbit_eV": 0.06, "dimensions_of_bonding": 2, "is_polar": false, "nearest_neighbours_Å": {"Pd–S": 2.39, "Ta–S": 2.45}, "neighbours": {"Pd": "4 S (2 at 2.39 and 2 at 2.42 Å) and 4 Ta at 2.83 Å [PdS₄ tetrahedron, angles 91 to 119°]", "Ta": "6 S at 2.45 to 2.56 Å and 2 Pd at 2.83 Å [TaS₆ octahedron, angles 81 to 107°]", "S1": "2 Pd at 2.42 Å and 2 Ta at 2.48 Å", "S2": "1 Pd at 2.39 Å and 2 Ta at 2.45 Å", "S3": "3 Ta (2 at 2.50 and 1 at 2.56 Å)"}, "shortest_distances_of_other_pairs_Å": {"Pd–Pd": 3.46, "Ta–Ta": 3.46}, "lowest_mixture_of_other_formulas": [{"formula": "Pd9Ta20S50", "space_group": "C2/m", "share_of_atoms": 0.823, "formation_energy_eV_per_atom": -1.044, "structure_is_from": "the Materials Project"}, {"formula": "PdTa4S8", "space_group": "P6_3/mmc", "share_of_atoms": 0.135, "formation_energy_eV_per_atom": -1.15, "structure_is_by_analogy": true}, {"formula": "PdS", "space_group": "P4_2/m", "share_of_atoms": 0.042, "formation_energy_eV_per_atom": -0.469, "structure_is_from": "the Materials Project"}], "energy_above_that_mixture_meV_per_atom": 60}, "notes_on_the_results": {"notes": ["The states at the Fermi level are averaged over about 0.1 eV. Its bands overlap so little that this average may be what gives it most of them, so they and the Sommerfeld coefficient are only rough.", "Through its 4 S, Pd shares edges with 4 Ta, and corners with 2 Pd (Pd–S–Pd 91°). Through its 6 S, Ta shares edges with 2 Pd and 4 Ta, and a corner with 1 Ta (Ta–S–Ta 123°).", "The strongest bonds, judged by their lengths, form layers, and the shortest contact between those is S–S at 3.50 Å.", "The formation energy is relative to fcc Pd (ferromagnetic in r²SCAN+rVV10, unlike the real metal; the moments lower that metal by about 10 meV per Pd atom), bcc Ta and orthorhombic S₈.", "Another structure of this formula, one built by analogy with a form of Nb₂PdS₅, in space group C2/m, lies 57 meV per atom below the crystal. That structure has a formation energy of −1.032 eV per atom and 18.8 Å³ per atom, and is listed with 16 atoms in its primitive cell. On its own mesh of k-points, that structure's gap is zero in r²SCAN+rVV10.", "No lower state came from starting with parallel spins.", "Any gap is under 0.05 eV, as the valence and conduction bands touch or nearly do.", "Its bands, in r²SCAN+rVV10, touch or overlap only slightly, and that functional can close a real gap."]}, "run_times": {"relaxation_and_ground_state": ["The learned potential PET-MAD, first guess at the structure, which DFT may not use (16 atoms): 17 s on 4 vCPUs (AMD EPYC).", "r²SCAN+rVV10 single point (16 atoms, 40 k-points, spin-polarised): 23 s on 4 vCPUs (Intel Xeon).", "r²SCAN+rVV10 single point, 3 runs (16 atoms, 120 k-points, light settings): from 8 s to 18 s (both of those: spin-polarised) on 16 vCPUs, summing to 35 s.", "r²SCAN+rVV10 relaxation, 3 runs (16 atoms): from 11 s (225 k-points, 2 steps) to 24 s (225 k-points, 8 steps) on 16 vCPUs, summing to 48 s.", "r²SCAN+rVV10 single point with band energies, 3 runs (16 atoms, 160 k-points): from 9 s (bands at 11 k-points) to 21 s (bands at 428 k-points) on 16 vCPUs (AMD EPYC), summing to 46 s.", "r²SCAN+rVV10 single point with density of states (16 atoms, 54 k-points, 432-point k-mesh for the density of states): 13 s on 16 vCPUs (AMD EPYC).", "r²SCAN+rVV10+SOC single point with density of states (16 atoms, 54 k-points, 432-point k-mesh for the density of states): 3.5 min on 16 vCPUs (AMD EPYC).", "r²SCAN+rVV10+SOC single point with band energies, 2 runs (16 atoms, 54 k-points): 16 s (bands at 10 k-points) and 42 s (with a search for the band edges over many further k-points) on 16 vCPUs.", "Together these used 1.9 vCPU-hours."]}}